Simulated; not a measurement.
{"formula": "Zr6WRh5", "space_group": "Immm", "property": "optical response and colour of a metal", "method": {"name": "r²SCAN", "program": "dft", "known_error": "In our tests on 21 metals, its reflectance near 633 nm missed the measured one by 4 percentage points in the median, but by 19 to 28 in copper, TiN and AuAl₂, and in an earlier test by 38 in VN."}, "notes": ["The spectrum is that of independent particles, without local fields or spin–orbit coupling. The free electrons' damping isn't calculated, but taken as 0.1 eV. The transitions between bands are smeared by 0.1 eV, and their lifetimes, which would smooth peaks and dips, are left out.", "A reflectance is a flat surface's at normal incidence, and the colour is that of its mirror reflection in daylight. They and ε are means over polarisations. The film is free-standing and has that mean ε, and the sunlight is AM1.5G. The sphere is far smaller than the wavelength, and a value for a range is a mean over photon energy.", "The lowest plasmon is taken as the first energy at which ε₁ rises through zero with an ε₂ under 2, or under 5 if that zero is sharp. The strongest peak of energy loss can lie far higher. Over 8 eV ε₁ often grazes zero, so the plasmon can be many eV wide, and another zero could have counted. Its energy hasn't been tested against measurement."], "structure": {"cell": {"a": 4.643, "b": 6.618, "c": 13.889}, "sites": [["Zr", "4g", 0, 0.2499, 0], ["Zr", "8l", 0, 0.2501, 0.3339], ["W", "2b", 0, 0.5, 0.5], ["Rh", "2c", 0.5, 0.5, 0], ["Rh", "4i", 0, 0, 0.166], ["Rh", "4j", 0.5, 0, 0.3294]], "relaxed_in": "r²SCAN", "starting_structure": "a calculated one from the Alexandria database"}, "values": {"unscreened_plasma_energy_of_free_electrons_eV": 4.14, "least_unscreened_plasma_energy_over_polarisations_eV": 3.72, "polarisation_of_plasmon_and_onset": "along b", "lowest_plasmon_eV": 11.7, "interband_onset_eV": null, "reflectance_percent": {"450 nm": 48, "550 nm": 52, "633 nm": 57, "650 nm": 57}, "permittivity_at_633_nm": {"ε1": -1.9, "ε2": 21}, "interband_ε2": {"0.5 eV": 83, "0.75 eV": 47, "1 eV": 34, "1.25 eV": 30, "1.5 eV": 25, "2 eV": 21, "3 eV": 16, "5 eV": 14}, "plasmonic_quality_−ε1/ε2_at_633_nm": 0.09, "colour_CIELAB": {"L*": 78, "a*": 2, "b*": 4, "C*": 5}, "sunlight_absorbed_by_an_opaque_piece_percent": 40, "daylight_through_a_10_nm_film_percent": 24, "width_of_hyperbolic_range_eV": 0.0, "absorption_of_a_small_sphere_in_water_um2_per_um3": {"400 to 700 nm": 14, "700 to 1350 nm": 5.1}, "mean_interband_ε2_from_800_to_2500_nm": 39}, "ground_state": {"method": "r²SCAN", "program": "dft", "energy_above_hull_meV_per_atom": 69, "magnetic_order": "none"}, "notes_on_the_results": {"notes": ["The free electrons' plasma energy is 4.14 eV (3.9 along a, 4.7 along b and 3.7 along c). The plasmon is given for light polarised along b, where the crystal conducts best. That polarisation's ε₁ first rises through zero at 2.13 eV, but with an ε₂ of 18 that is too damped to count as a plasmon. The lowest zero that is sharp, or has little loss, is the plasmon at 11.70 eV.", "For light polarised along b, the ε₂ of the transitions between bands is already over 1 at 0.3 eV, the lowest energy that is looked at, so no onset is given. A clear window, in which it stays under 1 just above the plasmon, is looked for only where the plasmon lies under 5 eV.", "At 633 nm, depending on the polarisation, it reflects 59% along a, 54% along b and 56% along c, a contrast of 4 points by the unrounded values.", "The absorption of a small sphere of it in water has no strong, clear peak between 0.5 and 5 eV, but rises to 39 μm² per μm³ by 5 eV. The sphere's plasmon needs ε₁ near −3.5 and a small ε₂.", "From 2.13 eV to 2.47 eV, ε₁ is negative for one polarisation and positive for another, and that is the widest of several such stretches. But to count as hyperbolic it has to be larger in size than ε₂ in both, and no such range is 0.05 eV wide. Within that stretch it comes nearest at 2.26 eV, where ε is −1.4 + 17i along a, 1.6 + 17i along b and −1.8 + 19i along c."]}, "run_times": {"this_property": ["r²SCAN single point with independent-particle optics (12 atoms, 320 k-points, 160-point k-mesh for the optics, 211 bands, k·p interpolation between the k-points): 3.2 min on 4 vCPUs (AMD EPYC)."]}}